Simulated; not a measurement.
{"formula": "Sr2CaIr", "space_group": "Pnma", "property": "electric field gradients and quadrupole couplings", "method": {"name": "r²SCAN", "program": "dft", "known_error": "These runs use's own PAW data, which differ from the ground state's."}, "notes": ["The gradients are for atoms at rest. Vzz is the tensor's principal value of largest size. A coupling is the size of eQVzz/h, for the isotope's tabulated quadrupole moment Q (Stone, IAEA, INDC(NDS)-0833, 2021).", "Spin–orbit coupling is left out, which can move the gradients at and beside Ir. In our tests it moved some heavy elements' by next to nothing, and Bi's in Bi₂Se₃ by over half."], "caution": "Some of these results are doubtful; see the notes after them.", "values": {"sites": {"Sr": {"Vzz_1e21_V_per_m2": 4.86, "asymmetry": 0.54, "isotope": "87Sr", "quadrupole_coupling_size_MHz": 35.8, "highest_NQR_line_MHz": 5.83}, "Ca": {"Vzz_1e21_V_per_m2": -3.88, "asymmetry": 0.41, "isotope": "43Ca", "quadrupole_coupling_size_MHz": 3.83, "highest_NQR_line_MHz": 0.806}, "Ir": {"Vzz_1e21_V_per_m2": 5.83, "asymmetry": 0.34, "Vzz_axis": "at 19° to its shortest bond (to Ca)", "isotope": "191Ir", "quadrupole_coupling_size_MHz": 115, "highest_NQR_line_MHz": 58.6}}}, "structure": {"cell": {"a": 7.899, "b": 9.842, "c": 6.918}, "sites": [["Sr", "8d", 0.1646, 0.0697, 0.1722], ["Ca", "4c", 0.0558, 0.25, 0.6647], ["Ir", "4c", 0.3727, 0.25, 0.4798]], "relaxed_in": "r²SCAN", "starting_structure": "a calculated one from the Alexandria database"}, "ground_state": {"method": "r²SCAN", "program": "dft", "energy_above_hull_meV_per_atom": 37, "magnetic_order": null}, "notes_on_the_results": {"notes": ["By Löwdin's projections in the DFT code, Ir's d orbitals hold 8.38 electrons, and dxy + dx²−y² − (dxz + dyz)/2 − dz² is −0.01, with z along the axis of Vzz. These counts move charge from anions to cations, so they compare only between sites with like neighbours, and to about 0.03 electron. A positive imbalance makes Vzz more positive, but uneven p orbitals, which aren't counted, often outweigh it.", "The gradient at Ir is less sure than the known error says.", "At Sr and Ca, a coarser mesh of k-points may change the gradient by up to a quarter, or by 0.04 × 10²¹ V/m² where it is small."]}, "run_times": {"this_property": ["r²SCAN single point with electric field gradients (16 atoms, 350 k-points): 4.1 min on 4 vCPUs (Intel Xeon).", "r²SCAN single point with electric field gradients on a coarser k-mesh as a check (16 atoms, 160 k-points): 57 s on 4 vCPUs (Intel Xeon).", "r²SCAN single point (16 atoms, 160 k-points): 22 s on 16 vCPUs (AMD EPYC).", "Together these used 26 vCPU-minutes."]}}